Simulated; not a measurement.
{"series": "on hydroxylated α-Al₂O₃(0001), with 15.3 bridging OH per nm²: Hf(NEtMe)₄ loses one NEtMe after another, the first as it arrives from the gas", "what_changes": "the number of ligands already lost", "about": "These values are gathered from the members' own records, and the series may have further members that aren't given here. A pair of members is compared in the methods that have both. The methods disagree on it if two put it in opposite orders, each by more than any stated margin, and it's otherwise too close to tell if one is within that margin. Signs are counted likewise. A percentage is null where the mean size is within the margin. Agreement between methods doesn't show that they're right.", "quantities": [{"quantity": "the barrier from the lowest earlier minimum on the surface to the saddle, in eV", "methods_and_checks": ["Plane-wave PAW DFT on slabs in the DFT code, with no zero-point terms. A learned potential proposed the structures, r²SCAN+rVV10 converged them, and any other method is a single point on those. This sort of step missed our check against measurements. Against 4 measured apparent activation energies, of silanes with silica's OH and of water with Al–CH₃, with zero-point terms added, r²SCAN+rVV10 was off by 0.27 eV on average (31% of their mean size), and too low in 2. On the same structures the error was 0.26 eV (30%) in HSE06-D3(BJ), 0.28 eV (33%) in rev-vdW-DF2, 0.48 eV (56%) in RPBE. Of 5 differences over 0.3 eV between those cases, r²SCAN+rVV10 had the right sign in 3, and was off by 0.45 eV (55%) on average. One reference was measured in supercritical CO₂, and one is our slope through two measured rates. No barrier of a metal precursor, or on a nitride, was checked. As a rough test of energies, one molecule's ligand exchanges in r²SCAN+rVV10 released this share of a whole cycle's measured heat, which includes the film's condensation: 72% for Al₂O₃. RPBE has no dispersion term, so can put a state that dispersion binds, as it does a large adsorbed molecule, far too high. The methods' agreement is therefore also counted without it."], "members": [{"member": "0", "note": "Its own record lists a doubt.", "r²SCAN+rVV10": 0.48, "HSE06-D3(BJ)": 0.48, "rev-vdW-DF2": 0.42, "RPBE": 0.46, "ωB97M-V": 0.51}, {"member": "1", "note": "Its own record lists a doubt. Its largest rise ends at a product far above its lowest.", "r²SCAN+rVV10": 0.01, "HSE06-D3(BJ)": 0.02, "rev-vdW-DF2": -0.02, "RPBE": 0.12, "ωB97M-V": 0.09}, {"member": "2", "r²SCAN+rVV10": 0.06, "HSE06-D3(BJ)": 0.08, "rev-vdW-DF2": 0.05, "RPBE": 0.11, "ωB97M-V": 0.13}], "agreement": {"margin": 0.03, "all methods but RPBE": {"on_each_member's_sign": {"agree": 2, "disagree": 0, "too_close_to_tell": 1}, "on_each_pair's_order": {"agree": 3, "disagree": 0}}, "all methods": {"on_each_member's_sign": {"agree": 2, "disagree": 0, "too_close_to_tell": 1}, "on_each_pair's_order": {"agree": 2, "disagree": 0, "too_close_to_tell": 1}}, "HSE06-D3(BJ) against r²SCAN+rVV10": {"on_each_member's_sign": {"agree": 2, "disagree": 0, "too_close_to_tell": 1}, "on_each_pair's_order": {"agree": 3, "disagree": 0}, "mean_difference": 0.01, "mean_absolute_difference_as_percent_of_the_mean_size": 5.5, "mean_absolute_difference_in_changes_between_members_as_percent_of_their_mean_size": 4.3}, "rev-vdW-DF2 against r²SCAN+rVV10": {"on_each_member's_sign": {"agree": 2, "disagree": 0, "too_close_to_tell": 1}, "on_each_pair's_order": {"agree": 3, "disagree": 0}, "mean_difference": -0.0333, "mean_absolute_difference_as_percent_of_the_mean_size": 18.2, "mean_absolute_difference_in_changes_between_members_as_percent_of_their_mean_size": 10.6}, "ωB97M-V against r²SCAN+rVV10": {"on_each_member's_sign": {"agree": 2, "disagree": 0, "too_close_to_tell": 1}, "on_each_pair's_order": {"agree": 3, "disagree": 0}, "mean_difference": 0.06, "mean_absolute_difference_as_percent_of_the_mean_size": 32.7, "mean_absolute_difference_in_changes_between_members_as_percent_of_their_mean_size": 10.6}, "RPBE against r²SCAN+rVV10": {"on_each_member's_sign": {"agree": 2, "disagree": 0, "too_close_to_tell": 1}, "on_each_pair's_order": {"agree": 2, "disagree": 0, "too_close_to_tell": 1}, "mean_difference": 0.0467, "mean_absolute_difference_as_percent_of_the_mean_size": 32.7, "mean_absolute_difference_in_changes_between_members_as_percent_of_their_mean_size": 27.7}}}, {"quantity": "the largest rise on the whole way from the reactants to the products, any desorption included, in eV", "methods_and_checks": ["Plane-wave PAW DFT on slabs in the DFT code, with no zero-point terms. A learned potential proposed the structures, r²SCAN+rVV10 converged them, and any other method is a single point on those. This sort of step missed our check against measurements. Against 4 measured apparent activation energies, of silanes with silica's OH and of water with Al–CH₃, with zero-point terms added, r²SCAN+rVV10 was off by 0.27 eV on average (31% of their mean size), and too low in 2. On the same structures the error was 0.26 eV (30%) in HSE06-D3(BJ), 0.28 eV (33%) in rev-vdW-DF2, 0.48 eV (56%) in RPBE. Of 5 differences over 0.3 eV between those cases, r²SCAN+rVV10 had the right sign in 3, and was off by 0.45 eV (55%) on average. One reference was measured in supercritical CO₂, and one is our slope through two measured rates. No barrier of a metal precursor, or on a nitride, was checked. As a rough test of energies, one molecule's ligand exchanges in r²SCAN+rVV10 released this share of a whole cycle's measured heat, which includes the film's condensation: 72% for Al₂O₃. RPBE has no dispersion term, so can put a state that dispersion binds, as it does a large adsorbed molecule, far too high. The methods' agreement is therefore also counted without it."], "members": [{"member": "0", "note": "Its own record lists a doubt.", "r²SCAN+rVV10": 0.48, "HSE06-D3(BJ)": 0.48, "rev-vdW-DF2": 0.42, "RPBE": 2.1, "ωB97M-V": 0.51}, {"member": "1", "note": "Its own record lists a doubt. Its largest rise ends at a product far above its lowest.", "r²SCAN+rVV10": 1.02, "HSE06-D3(BJ)": 0.95, "rev-vdW-DF2": 0.92, "RPBE": 0.12, "ωB97M-V": 1.08}, {"member": "2", "r²SCAN+rVV10": 1.0, "HSE06-D3(BJ)": 0.97, "rev-vdW-DF2": 0.92, "RPBE": 0.11, "ωB97M-V": 1.08}], "agreement": {"margin": 0.03, "all methods but RPBE": {"on_each_member's_sign": {"agree": 3, "disagree": 0}, "on_each_pair's_order": {"agree": 2, "disagree": 0, "too_close_to_tell": 1}}, "all methods": {"on_each_member's_sign": {"agree": 3, "disagree": 0}, "on_each_pair's_order": {"agree": 0, "disagree": 2, "too_close_to_tell": 1}}, "HSE06-D3(BJ) against r²SCAN+rVV10": {"on_each_member's_sign": {"agree": 3, "disagree": 0}, "on_each_pair's_order": {"agree": 2, "disagree": 0, "too_close_to_tell": 1}, "mean_difference": -0.0333, "mean_absolute_difference_as_percent_of_the_mean_size": 4.0, "mean_absolute_difference_in_changes_between_members_as_percent_of_their_mean_size": 13.0}, "rev-vdW-DF2 against r²SCAN+rVV10": {"on_each_member's_sign": {"agree": 3, "disagree": 0}, "on_each_pair's_order": {"agree": 2, "disagree": 0, "too_close_to_tell": 1}, "mean_difference": -0.08, "mean_absolute_difference_as_percent_of_the_mean_size": 9.6, "mean_absolute_difference_in_changes_between_members_as_percent_of_their_mean_size": 7.4}, "ωB97M-V against r²SCAN+rVV10": {"on_each_member's_sign": {"agree": 3, "disagree": 0}, "on_each_pair's_order": {"agree": 2, "disagree": 0, "too_close_to_tell": 1}, "mean_difference": 0.0567, "mean_absolute_difference_as_percent_of_the_mean_size": 6.8, "mean_absolute_difference_in_changes_between_members_as_percent_of_their_mean_size": 9.3}, "RPBE against r²SCAN+rVV10": {"on_each_member's_sign": {"agree": 3, "disagree": 0}, "on_each_pair's_order": {"agree": 0, "disagree": 2, "too_close_to_tell": 1}, "mean_difference": -0.0567, "mean_absolute_difference_as_percent_of_the_mean_size": 136.4, "mean_absolute_difference_in_changes_between_members_as_percent_of_their_mean_size": 466.7}}}, {"quantity": "the reaction energy, in eV", "methods_and_checks": ["Plane-wave PAW DFT on slabs in the DFT code, with no zero-point terms. A learned potential proposed the structures, r²SCAN+rVV10 converged them, and any other method is a single point on those. This sort of step missed our check against measurements. Against 4 measured apparent activation energies, of silanes with silica's OH and of water with Al–CH₃, with zero-point terms added, r²SCAN+rVV10 was off by 0.27 eV on average (31% of their mean size), and too low in 2. On the same structures the error was 0.26 eV (30%) in HSE06-D3(BJ), 0.28 eV (33%) in rev-vdW-DF2, 0.48 eV (56%) in RPBE. Of 5 differences over 0.3 eV between those cases, r²SCAN+rVV10 had the right sign in 3, and was off by 0.45 eV (55%) on average. One reference was measured in supercritical CO₂, and one is our slope through two measured rates. No barrier of a metal precursor, or on a nitride, was checked. As a rough test of energies, one molecule's ligand exchanges in r²SCAN+rVV10 released this share of a whole cycle's measured heat, which includes the film's condensation: 72% for Al₂O₃. RPBE has no dispersion term, so can put a state that dispersion binds, as it does a large adsorbed molecule, far too high. The methods' agreement is therefore also counted without it."], "members": [{"member": "0", "note": "Its own record lists a doubt.", "r²SCAN+rVV10": -2.31, "HSE06-D3(BJ)": -2.52, "rev-vdW-DF2": -2.03, "RPBE": -0.2, "ωB97M-V": -2.54}, {"member": "1", "note": "Its own record lists a doubt. Its largest rise ends at a product far above its lowest.", "r²SCAN+rVV10": 0.18, "HSE06-D3(BJ)": 0.12, "rev-vdW-DF2": 0.07, "RPBE": -1.06, "ωB97M-V": 0.29}, {"member": "2", "r²SCAN+rVV10": 0.1, "HSE06-D3(BJ)": 0.09, "rev-vdW-DF2": 0.03, "RPBE": -1.05, "ωB97M-V": 0.13}], "agreement": {"margin": 0.03, "all methods but RPBE": {"on_each_member's_sign": {"agree": 2, "disagree": 0, "too_close_to_tell": 1}, "on_each_pair's_order": {"agree": 2, "disagree": 0, "too_close_to_tell": 1}}, "all methods": {"on_each_member's_sign": {"agree": 1, "disagree": 2}, "on_each_pair's_order": {"agree": 0, "disagree": 2, "too_close_to_tell": 1}}, "HSE06-D3(BJ) against r²SCAN+rVV10": {"on_each_member's_sign": {"agree": 3, "disagree": 0}, "on_each_pair's_order": {"agree": 2, "disagree": 0, "too_close_to_tell": 1}, "mean_difference": -0.0933, "mean_absolute_difference_as_percent_of_the_mean_size": 10.8, "mean_absolute_difference_in_changes_between_members_as_percent_of_their_mean_size": 8.0}, "rev-vdW-DF2 against r²SCAN+rVV10": {"on_each_member's_sign": {"agree": 2, "disagree": 0, "too_close_to_tell": 1}, "on_each_pair's_order": {"agree": 3, "disagree": 0}, "mean_difference": 0.0333, "mean_absolute_difference_as_percent_of_the_mean_size": 17.8, "mean_absolute_difference_in_changes_between_members_as_percent_of_their_mean_size": 15.7}, "ωB97M-V against r²SCAN+rVV10": {"on_each_member's_sign": {"agree": 3, "disagree": 0}, "on_each_pair's_order": {"agree": 3, "disagree": 0}, "mean_difference": -0.03, "mean_absolute_difference_as_percent_of_the_mean_size": 14.3, "mean_absolute_difference_in_changes_between_members_as_percent_of_their_mean_size": 13.7}, "RPBE against r²SCAN+rVV10": {"on_each_member's_sign": {"agree": 1, "disagree": 2}, "on_each_pair's_order": {"agree": 0, "disagree": 2, "too_close_to_tell": 1}, "mean_difference": -0.0933, "mean_absolute_difference_as_percent_of_the_mean_size": 173.7, "mean_absolute_difference_in_changes_between_members_as_percent_of_their_mean_size": 134.5}}}]}